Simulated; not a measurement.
{"fragment": "CH2CHCH2", "formula": "C3H5", "face": "NiSi(111)", "about": "Part of a network of reactions for the thermal atomic layer deposition of NiSi on itself. The slab was cut from the crystal at rev-vdW-DF2's lattice (a = 5.156, b = 3.364, c = 5.600 Å), and is 8.2 Å thick, with its lowest 57% of atoms held and Ni and Si outermost. In rev-vdW-DF2 it had the lowest surface energy, by only 1 to 3%, of 39 endings of 9 low-index faces that aren't polar, each in its smallest cell, at chemical potentials midway between those of the film's equilibria with its two neighbouring solids. In rev-vdW-DF2's tests of this slab with Cl, CO and an adatom, a finer k-mesh than the energies' moved an energy of adsorption by up to 0.01 eV (0.8%), a wider cell (where the site was the same) by 0.009 eV (0.7%), and more held layers by 0.03 eV (2.3%), where the percentages are of those energies' mean size.", "method": "Plane-wave PAW DFT. rev-vdW-DF2 made the structures and vibrations, from starts that learned potentials proposed, and r²SCAN+rVV10, optB88-vdW and RPBE are single points on those structures. optB88-vdW is close kin to rev-vdW-DF2, so their agreement shows little, and RPBE has no dispersion, so it binds large fragments too weakly. A star marks what is adsorbed. Each fragment is alone in its cell on a clean face, where a film that grows is crowded and rough. Energies are electronic, with no zero-point energy unless they say so. The slab is Ni42Si48, with its lowest 51 atoms held, in a cell of 1.16 nm² by 25 Å, with a dipole correction. Its k-mesh is 2×2 shifted for structures and 3×3 shifted for energies, which are extrapolated from a Gaussian smearing of 0.2 eV. Each energy had a search for lower electronic states. rev-vdW-DF2's also tested for a magnet, and the other methods have spin only where it found one. Free molecules and solids were relaxed in rev-vdW-DF2 too, in cells and meshes of their own, and each method has one cutoff for them and the slab. Atoms count as bonded within 1.22 times the sum of their covalent radii plus 0.1 Å, and hollows of different stacking aren't told apart. Wavenumbers are with the slab held still, so by the reduced mass the stretch of a bond to one of its atoms is too low, by up to about half where that atom is much the lighter.", "search": "The learned potential PET-MAD relaxed 112 starts, which were made by docking it at random sites. It then tried 64 changes to the lowest. Another learned potential relaxed 144 more starts. DFT relaxed 2 of the proposed structures.", "known_errors": ["Against 9 binding energies of H, O and small molecules on Ru, Rh and Ir, derived from measurements, the mean absolute error was 0.33 eV (29% of the mean size) in rev-vdW-DF2, 0.49 (43%) in r²SCAN+rVV10, 0.33 (29%) in optB88-vdW and 0.29 (25%) in RPBE. In rev-vdW-DF2, all of them were too strong. RPBE's error is mostly that of NH₃ and two alkanes, which it binds too weakly or not at all. In rev-vdW-DF2, 7 differences between them of over 0.2 eV (0.61 on average) were 25% off, and 100% had the right sign. So rev-vdW-DF2 missed our pass mark (0.2 eV and 25%, with differences under 50% off and 85% right in sign). Trends between faces are barely tested. No measured case had a halogen, a precursor or a large ligand, or was on Mo or a compound.", "A random 75 early fragments were searched again, about three times as hard and from another seed. In rev-vdW-DF2 that found a state over 0.1 eV lower (3% of a mean formation energy) in 6 of them, by at most 0.8 eV. The larger ones among them had had about 50 to 65 starts on PET-MAD, where later ones have 112."], "first_starts_that_became_something_else_on_PET-MAD": {"cyclo[CH2CH2CH]*": 1}, "formation_energy_eV": {"reaction": "3 CH4(g) → CH2CHCH2* + 3.5 H2(g)", "rev-vdW-DF2": 1.17, "r²SCAN+rVV10": 1.22, "optB88-vdW": 1.16, "RPBE": 2.25, "range": "1.09 eV, 75% of their mean size (0.06 eV without RPBE)", "signs": "agree"}, "in_rev-vdW-DF2": {"bonded": "C to 1 Si (×3)", "bonds_to_the_slab_Å": {"C1–Si(s)": [1.92], "C4–Si(s)": [1.97], "C6–Si(s)": [1.93]}, "own_bonds_Å": {"C1–H2": 1.1, "C1–H3": 1.1, "C1–C4": 1.54, "C4–H5": 1.1, "C4–C6": 1.53, "C6–H7": 1.1, "C6–H8": 1.1}, "bader_charge_e": -1.73, "bader_charges_e": {"C1": -0.63, "H2": 0.02, "H3": 0.02, "C4": -0.55, "H5": 0.02, "C6": -0.64, "H7": 0.01, "H8": 0.01}, "work_function_eV": {"clean": 4.92, "with_it": 4.52}, "largest_move_of_a_slab_atom_Å": 0.41, "poses_and_their_eV_above_it_on_the_structures_mesh": [["C to 1 Si (×3)", 0.0], ["C to 1 Si (×3)", 0.44]], "structure_Å": "C1 0.00 0.00 1.70; H2 0.63 -0.45 2.49; H3 -0.19 1.05 1.98; C4 -1.32 -0.77 1.54; H5 -2.04 -0.45 2.32; C6 -1.13 -2.29 1.55; H7 -2.07 -2.80 1.80; H8 -0.37 -2.60 2.30; Si(s) 0.92 0.06 0.02; Si(s) -2.20 -0.40 -0.18; Si(s) -0.52 -2.86 -0.19"}, "run_times": ["a search for a fragment's poses with the learned potential PET-MAD (98 atoms): 604 s on 16 vCPUs (AMD EPYC).", "relaxations with a learned potential, and not DFT (98 atoms): 24 s on one shared H100.", "rev-vdW-DF2 relaxation of a slab, 3 runs (90 to 98 atoms): 40 to 143 s each on 16 vCPUs (AMD EPYC).", "rev-vdW-DF2 single point on a slab, with a search for lower electronic states, 3 runs (90 to 98 atoms): 27 to 359 s each on 16 vCPUs (AMD EPYC).", "r²SCAN+rVV10 single point on a slab, with a search for lower electronic states, 2 runs (90 to 98 atoms): 126 to 186 s each on 16 vCPUs (AMD EPYC).", "optB88-vdW single point on a slab, with a search for lower electronic states, 2 runs (90 to 98 atoms): 43 to 44 s each on 16 vCPUs (AMD EPYC).", "RPBE single point on a slab, with a search for lower electronic states, 2 runs (90 to 98 atoms): 29 to 63 s each on 16 vCPUs (AMD EPYC).", "rev-vdW-DF2 force constants of an adsorbate by finite differences in the DFT code, 2 runs (98 atoms): 539 to 563 s each on 16 vCPUs (AMD EPYC)."]}